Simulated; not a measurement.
{"formula": "LuCo6Ge6", "space_group": "P6/mmm", "property": "plasma frequency and Fermi velocity", "method": {"name": "r²SCAN", "program": "The DFT code and BoltzTraP2 26.3.1", "known_error": "In our tests on 28 metals, its plasma frequencies missed the measured ones by 13% in the median and were mostly too high, most of all in the magnets Fe and FeSn, at 1.7 and 2.6 times the measured."}, "notes": ["BoltzTraP2 interpolated the bands from 228 irreducible k-points. The sums over the Fermi surface are at 300 K, without spin–orbit coupling, averaged over magnetic domains. The plasma frequency is Drude's, unscreened. All electrons are taken to have one mean free path λ, which isn't calculated. Correlations that make electrons heavier are left out.", "These are the figures of the magnetic order that is given, and can change much with that order.", "The remaining notes are on the crystal's structure and ground state.", "r²SCAN puts the magnetic metals Cr, Fe and Co too low in energy beside many of their compounds, so one that has been made can seem unstable, most of all where that element is among its competing phases."], "caution": "The crystal's structure or ground state is in some doubt; see the notes after the results.", "structure": {"cell": {"a": 5.041, "c": 7.748}, "sites": [["Lu", "1a", 0, 0, 0], ["Co", "6i", 0.5, 0, 0.2504], ["Ge", "2c", "1/3", "2/3", 0], ["Ge", "2d", "1/3", "2/3", 0.5], ["Ge", "2e", 0, 0, 0.3438]], "relaxed_in": "r²SCAN", "starting_structure": "a calculated one from the Materials Project"}, "values": {"plasma_frequency_eV": 2.31, "rms_fermi_velocity_1e5_m_per_s": 3.42, "resistivity_times_mean_free_path_1e-16_ohm_m2": 33.8, "lowest_plasma_frequency_eV": 1.74, "highest_plasma_frequency_eV": 3.16, "resistivity_times_mean_free_path_along_best_axis_1e-16_ohm_m2": 18.9, "resistivity_times_mean_free_path_along_worst_axis_1e-16_ohm_m2": 55.7}, "ground_state": {"method": "r²SCAN", "program": "dft", "energy_above_hull_meV_per_atom": 54, "magnetic_order": "antiferromagnetic"}, "notes_on_the_results": {"notes": ["The plasma frequency is 1.74 eV in the ab plane and 3.16 along c, with a root mean square of 2.31. On their own k-mesh, these sums have 0.23 states per eV and atom at the Fermi level.", "The resistivity times λ is 55.7 × 10⁻¹⁶ Ω m² in the ab plane and 18.9 along c, with a harmonic mean of 33.8.", "The remaining notes are on the crystal's structure and ground state.", "DFT often gives a metal weak moments that the real one lacks, so this one's may not be real."]}, "run_times": {"this_property": ["r²SCAN single point with band energies, 3 runs (13 atoms, 600 k-points, spin-polarised): from 57 s (bands at 93 k-points) to 2.3 min (bands at 320 k-points) on 16 vCPUs (AMD EPYC), summing to 4.5 min.", "BoltzTraP2, band interpolation and Boltzmann transport, 2 runs (13 atoms): 4 s (12 bands, 93 irreducible k-points) and 4 s (14 bands, 228 irreducible k-points) on 4 vCPUs (Intel Xeon).", "Together these used 72 vCPU-minutes."]}}